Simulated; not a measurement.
{"formula": "Li3ScTi2S6", "space_group": "P-1", "property": "orbital make-up of the electronic states", "method": {"name": "r²SCAN, with Löwdin's projections of the states", "program": "our DFT code", "known_error": "In our tests on 61 crystals, our DFT code and VASP agreed within 0.05 eV on a centre and 1 point on a share nine times in ten, but another choice of orbitals often changes a share by 10 to 60% of itself, and typically moves a centre by 0.1 eV, or by 0.3 for an early metal's d and 0.7 for a metal's p."}, "notes": ["Our DFT code projects the states on free atoms' orbitals, made orthogonal by Löwdin's method, and our own script averages over energy, so counts and shares are approximate.", "A shell's centre is the mean energy of the middle 80% of its filled states, over all its element's atoms, and its marks are the means around their 10% and 90% points. Its count includes its share of the bonds, so a formally empty shell has one too.", "Energies are from the valence-band top, and states are counted down to −17 eV. A shell may have gaps between its marks, so its centre is a mean and needn't be a level. Weight in a distant band can pull a mark far out, and the centre too.", "The shares of the highest filled and the lowest empty state are means over any states that are degenerate with them. Those within 0.3 eV can differ, since a flatter band nearby can outweigh that state.", "The rest of the states lies in shells that aren't named, such as most elements' outer s, or in no orbital, as between the atoms. Most metals' empty p shells aren't projected on, so their neighbours' counts and shares take in part of that weight.", "The d shell of Sc is wide enough to take in part of the neighbours' states, so its weight in the filled states can be too high.", "The remaining notes are on the crystal's structure and ground state.", "r²SCAN can choose the wrong magnetic order, or give one to a crystal that really has none."], "caution": "The crystal's structure or ground state is in some doubt; see the notes after the results.", "structure": {"cell": {"a": 6.205, "b": 7.346, "c": 9.584, "alpha": 76.85, "beta": 77.69, "gamma": 73.85}, "sites": [["Li", "2i", 0.2395, 0.4172, 0.0852], ["Li", "2i", 0.2428, 0.7501, 0.7503], ["Li", "2i", 0.2494, 0.0868, 0.4161], ["Sc", "2i", 0.238, 0.2485, 0.7496], ["Ti", "2i", 0.2621, 0.5909, 0.412], ["Ti", "2i", 0.262, 0.913, 0.09], ["S", "2i", 0.0003, 0.4249, 0.3435], ["S", "2i", 0.0007, 0.7657, 0.0014], ["S", "2i", 0.0126, 0.9121, 0.3309], ["S", "2i", 0.4949, 0.5909, 0.1701], ["S", "2i", 0.4991, 0.2605, 0.5004], ["S", "2i", 0.499, 0.9203, 0.8404]], "relaxed_in": "r²SCAN", "starting_structure": "a calculated one from the Alexandria database"}, "values": {"filled_shells": {"Sc 3d": {"electrons_per_atom": 1.7, "centre_eV": null, "lower_mark_eV": null, "upper_mark_eV": -1.8}, "Ti 3d": {"electrons_per_atom": 2.7, "centre_eV": -2.93, "lower_mark_eV": null, "upper_mark_eV": -0.1}, "S 3p": {"electrons_per_atom": 4.9, "centre_eV": -3.78, "lower_mark_eV": -5.4, "upper_mark_eV": -2.3}}, "shares_within_0.3_eV_of_the_valence_band_top_percent": {"Ti 3d": 77, "S 3p": 13, "Sc 3d": 5, "the rest": 4}, "shares_within_0.3_eV_of_the_conduction_band_bottom_percent": {"Ti 3d": 74, "S 3p": 12, "Sc 3d": 9, "the rest": 5}, "shares_of_the_highest_filled_state_percent": {"Ti 3d": 75, "S 3p": 15, "Sc 3d": 6, "the rest": 4}, "shares_of_the_lowest_empty_state_percent": {"Ti 3d": 69, "Sc 3d": 12, "S 3p": 11, "the rest": 7}}, "ground_state": {"method": "r²SCAN", "program": "our DFT code", "energy_above_hull_meV_per_atom": 21, "magnetic_order": "antiferromagnetic", "kind_of_order_is_decided_in_this_method": false}, "notes_on_the_results": {"notes": ["Part of Sc 3d lies far down, among the s bands, which pull its lower mark down to −10.7 eV, and can pull its centre too, which comes out at −4.18 eV, so neither is given as a value.", "Part of Ti 3d lies far down, among the s bands, which pull its lower mark down to −7.5 eV, so that isn't given as a value.", "The remaining notes are on the crystal's structure and ground state.", "The crystal's relaxation began in space group C2/m with 12 atoms in the primitive cell, and didn't keep that symmetry.", "The magnetic order is undecided, since the lowest states are too close to rank with confidence.", "The pattern of the opposed spins is in doubt, since the order that was lowest in rougher runs seems to lack a change of structure by which the ground state gained.", "Against the structure on which the magnetic orders were first compared, the lowest one's relaxation shifts atoms by up to 0.14 Å.", "Calculated moments can open a gap as narrow as this crystal's in one that is really a metal, as r²SCAN's do in TaSe₂, though a real gap may also be wider."]}, "run_times": {"this_property": ["Our DFT code, r²SCAN single point with density of states (48 atoms, 60 k-points, 240-point k-mesh for the density of states, spin-polarised): 8.3 min on 16 vCPUs (Intel Xeon)."]}}